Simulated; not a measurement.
{"molecule": "AlMe(OAc)", "what": "The cross section and rate for the ionisation of (acetato)(methyl)aluminium by electrons, with its polarisability, in the gas", "formula": "C3H6AlO2", "ligands": {"Me": "methyl", "OAc": "acetato"}, "about": "Each species is calculated as one molecule in vacuum, in its lowest form found. Molecules are chosen to fill series, and some have never been made.", "series": ["The ions of MMe(OAc), in the gas", "The ions of AlMeX, in the gas", "The ions of AlMeₙ(OAc), in the gas", "The ions of AlMe₂₋ₙ(OAc)ₙ, in the gas"], "method": {"structure": "The lowest form found of the neutral, a doublet, from starts that the learned potential OrbMol-v2 proposed. It was relaxed in ωB97X-D3(BJ), in PySCF.", "cross_section": "The binary-encounter-Bethe (BEB) model of Kim and Rudd (Phys. Rev. A 50, 3954), a formula with no fitted constant, on the binding and kinetic energies of Hartree–Fock orbitals from PySCF 2.15.1. Those are in def2-TZVP. The level with the largest share (96%) of the orbital that ωB97X-D3(BJ)'s ion lacks is moved to ωB97M-V's vertical ionisation energy, as is any that lies above that, and the others keep Hartree–Fock's energies, which are often too deep. The rates depend strongly on those levels, so they're rougher than the peak. It's the total over all the ions that a collision gives, but leaves out excitation followed by autoionisation. Orbitals of like energies are listed together. Atoms beyond Ne have that basis uncontracted, and SBKJC core potentials, after Huo and Kim (Chem. Phys. Lett. 319, 576). Ionisation from those cores is left out.", "on_G₀W₀'s_levels": "The same sum, on ωB97X-D3(BJ)'s orbitals in that basis, with their binding energies from PySCF's G₀W₀ (density-fitted, by analytic continuation), and with no level moved. Each estimates a band of the photoelectron spectrum, without spin–orbit coupling, though beyond about 20 eV a real band often breaks up into satellites. Levels that DFT puts deeper than 40 eV only keep DFT's energies, and are marked so. A level's make-up is Löwdin's, in the free atoms' orbitals. Each spin has levels of its own, which only roughly stand for the ion's multiplets.", "dipole_and_polarisability": "ωB97M-V without its VV10 term, in PySCF, with all electrons in x2c-TZVPPall and diffuse functions. The polarisability is the electronic part alone, from the dipole in small static fields."}, "checks_against_measurements": ["On 13 measured peak cross sections of main-group molecules (etchants, CO2 and halides of Si, Ga, Ge and Sn), BEB on Hartree–Fock's levels is off by a mean of 1.54 Å² (20.6%), and it misses the limits that were set beforehand (20% in values, 50% in their differences, and 85% of those with the right sign). Its mean signed error is -9.8%, and its largest is 3.71 Å². Its differences between related molecules are 38% off, and 10 of the 11 that are clearly not zero have the right sign. On those 13, BEB on G₀W₀'s levels is off by 22.7%, and misses the limits too. On 7 more (alcohols, oxides of nitrogen and C2H2), which are too few to judge, the two are off by 12.5% and 20.6%, or 16.1% and 19.5% with a rough value for SiMe4.", "The rates, and the cross sections away from the peak, aren't checked.", "On 240 measured photoelectron bands up to 20 eV, of 50 small closed-shell molecules with no metal (matched in order), G₀W₀ is off by a mean of 0.24 eV (1.6%) and at most 1.0 eV, which passes the limit of 3% that was set beforehand. On 58 measured first bands of closed shells, many with heavy atoms, G₀W₀ is off by a mean of 0.15 eV (1.3%) and at most 0.5 eV, which passes the limit of 3% that was set beforehand. Radicals' aren't checked.", "On 16 measured polarisabilities (of hydrides, halides, three metallocenes and OsO4), ωB97M-V is off by a mean of 0.31 Å³ (3.6%), which passes the limit of 6% that was set beforehand, as do its trends. It had no case like this one, so this counts as unchecked."], "vertical_ionisation_energy_eV": {"ωB97M-V": 6.9, "PBE0-D3(BJ)": 7.13, "r²SCAN-D4": 7.16, "B2GP-PLYP-D3(BJ)": 7.04, "CCSD(T)": 7.07}, "Hartree–Fock_orbitals_[binding_eV,kinetic_eV,electrons]": [[7.7, 15.6, 1, "moved to the ionisation energy"], [11.2, 28.0, 1], [11.9, 30.3, 1], [13.4, 61.0, 2], [13.9, 64.0, 2], [14.4, 26.8, 4], [15.0, 44.9, 2], [15.7, 34.3, 2], [16.1, 33.8, 2], [18.2, 38.5, 2], [19.3, 53.0, 3], [19.4, 48.9, 1], [21.6, 58.2, 2], [24.7, 32.0, 2], [28.4, 38.7, 2], [36.7, 77.3, 2], [40.4, 66.1, 2], [305.3, 435.8, 4], [310.6, 436.2, 2], [560.1, 794.4, 4]], "BEB_cross_section_Å²": {"8 eV": 0.273, "10 eV": 0.744, "12 eV": 1.17, "15 eV": 2.06, "20 eV": 4.47, "30 eV": 8.33, "50 eV": 11.6, "70 eV": 12.4, "100 eV": 12.2, "200 eV": 9.85, "500 eV": 5.87, "1000 eV": 3.58}, "its_peak": {"eV": 77, "Å²": 12.5}, "BEB_rate_coefficient_for_Maxwellian_electrons_m³_per_s": {"kT = 2 eV": {"value": 8.1e-16, "with_the_methods'_highest_and_lowest_ionisation_energies": [6.8e-16, 8.1e-16]}, "kT = 3 eV": {"value": 4e-15, "with_the_methods'_highest_and_lowest_ionisation_energies": [3.6e-15, 4e-15]}, "kT = 5 eV": {"value": 1.9e-14, "with_the_methods'_highest_and_lowest_ionisation_energies": [1.8e-14, 1.9e-14]}, "kT = 10 eV": {"value": 8.8e-14, "with_the_methods'_highest_and_lowest_ionisation_energies": [8.5e-14, 8.8e-14]}}, "on_G₀W₀'s_levels": {"G₀W₀_levels_[binding_eV,kinetic_eV,electrons,make-up]": [[7.4, 17.1, 1, "46% Al 3p, 31% Al 3s"], [10.7, 31.7, 1, "64% C 2p"], [11.1, 34.2, 1, "60% C 2p"], [12.1, 65.6, 4, "97% O 2p"], [13.6, 31.5, 1, "51% C 2p, 28% H 1s"], [13.8, 26.4, 3, "57% C 2p, 36% H 1s"], [13.8, 41.2, 2, "38% C 2p, 34% O 2p"], [14.6, 35.2, 2, "46% C 2p, 28% H 1s"], [15.1, 35.5, 2, "49% C 2p, 31% H 1s"], [16.8, 37.5, 2, "49% C 2p, 38% O 2p"], [17.2, 53.5, 4, "55% O 2p, 23% C 2p"], [19.2, 55.5, 2, "36% O 2p"], [21.8, 32.8, 2, "52% C 2s, 38% H 1s"], [25.0, 39.4, 2, "48% C 2s, 23% H 1s"], [31.0, 78.6, 2, "68% O 2s, 26% C 2p"], [34.3, 66.2, 2, "51% O 2s, 24% C 2s"], [280.9, 435.5, 6, "99% C 1s", "DFT's"], [523.5, 793.8, 4, "100% O 1s", "DFT's"]], "BEB_cross_section_Å²": {"8 eV": 0.125, "10 eV": 0.523, "12 eV": 0.977, "15 eV": 2.23, "20 eV": 5.14, "30 eV": 9.49, "50 eV": 13.1, "70 eV": 13.9, "100 eV": 13.6, "200 eV": 10.9, "500 eV": 6.46, "1000 eV": 3.94}, "its_peak": {"eV": 76, "Å²": 13.9}, "BEB_rate_coefficient_for_Maxwellian_electrons_m³_per_s": {"kT = 2 eV": 6.4e-16, "kT = 3 eV": 3.7e-15, "kT = 5 eV": 2e-14, "kT = 10 eV": 9.8e-14}, "agreement": "Its first level, at 7.37 eV, is 7% above ωB97M-V's vertical ionisation energy. Its peak is 12% above that on Hartree–Fock's levels, and its rate at kT = 3 eV is 7% below theirs."}, "in_ωB97M-V": {"dipole_moment_D": 2.31, "mean_polarisability_Å³": 12.0}, "atoms_in_ωB97X-D3(BJ)_Å": "Al 0.000 0.000 0.000; C 0.346 1.701 -0.915; H -0.559 2.311 -0.981; H 0.707 1.513 -1.932; H 1.103 2.291 -0.389; O 1.320 -1.325 -0.488; C 0.428 -1.877 -1.211; C 0.693 -3.141 -1.961; O -0.712 -1.310 -1.230; H 0.459 -3.979 -1.299; H 1.745 -3.200 -2.235; H 0.050 -3.200 -2.837", "run_times": ["ωB97X-D3(BJ) relaxations of a neutral species, with its vibrations, and its single points in four functionals and with spin–orbit coupling, and its ions at that structure, its Hartree–Fock orbitals and its dipole in small fields, in PySCF (12 atoms): 952 s on 4 vCPUs (AMD EPYC).", "ωB97X-D3(BJ) single points of a neutral and its cation, with the neutral's Hartree–Fock orbitals and G0W0 levels, in PySCF (12 atoms): 113 s on 4 vCPUs (Intel Xeon)."]}